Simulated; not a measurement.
{"title": "The resistivity that dilute O adds to TiSi2", "method": "Plane-wave PAW DFT in our DFT code, at 570 eV with a Fermi–Dirac smearing of 0.1 eV. In a small cell of 96 sites, r²SCAN relaxed each defect from one or more shaken starts with no symmetry, and the lowest end was searched for lower electronic and magnetic states in each functional but LAK, which is run without spin, and only where r²SCAN finds no moment. A moment that gains under 0.01 eV is dropped. That form, and up to two within 0.2 eV of it, were then relaxed with their symmetry held in a large cell of 192 sites at the crystal's own lattice, which chose between them. The resistivity is that of a lone defect in the infinite metal, to all orders in the large cell's self-consistent potential (on 3×3×3 k-points), and is averaged over its equivalent sites and orientations. One at.% is one defect for each 100 of the crystal's atoms. PBEsol, RPBE and LAK take the same structure, scaled to their own volume of the crystal. It's the cold, dilute limit, with no phonons, clusters or Kondo effect, and with no spin–orbit coupling unless that is named.", "our tests": "In our r²SCAN tests on about ten symmetric defects in six good metals, a denser mesh or a smearing of 0.04 eV changed the resistivity by at most 2%, and a cell of half the size by at most 4% (or 5% for one very weak scatterer). On 28 impurities' places, about twice as many fresh starts of the same kinds found nothing lower by more than about 0.01 eV, but other kinds of start often did. The functionals' spread is no bound on the error. Every guest between the sites also had a separate search, which began with it in a host atom's place. That found a lower form for about one in twelve, all in compounds, and their records give that form or tell of it. About half of all the guests between the sites also had a wider search in VASP, which led to a form lower than ours for about 4% of them, so some of the rest probably have one too. Where H, B, C, N, O, F, P, S, Cl or Ar stands for a host atom, it was also searched from farther off that site. That found a lower form or pair at about one site in five, as their records say. Other guests had that search only in a few roomy hosts. About 600 of the searched sites also had a wider search in VASP, which led to a still lower form or pair at about 4% of them, so some of the rest probably have one too.", "lab check": "This method passed its lab check on elemental metals. The main method differed from the measured residual resistivities of 67 solutes and vacancies, in 12 elemental metals, by 30% on average, where our limit for passing is 35%. The 6 vacancies were off by a factor of 1.6 on average (5 too high), and the 12 solutes in cobalt by a factor of 1.6 on average (11 too low). The worst was a magnetic solute, too low by a factor of 4.9 in r²SCAN, but within a quarter in three other functionals. The main method differed from 6 less certain values, among them Ru's only two, by a factor of 2.3 on average. We found no measurement for Rh, Ir or a compound.", "host": {"formula": "TiSi2", "structure": "C54", "space group": "Fddd (70)", "a, b and c in r²SCAN, Å": [4.779, 8.229, 8.523]}, "defects": [{"defect": "O between the sites", "the added resistivity in the dilute limit, in µΩ·cm per at.%, as a mean over directions": {"r²SCAN": 15.4, "PBEsol": 15.2, "RPBE": 15.5, "LAK": 15.5}, "the methods' range, as % of their mean": 2, "that resistivity along each axis, in r²SCAN": {"a": 16.2, "b": 17.2, "c": 12.9}, "that resistivity from the small cell, in r²SCAN": {"relaxed": 15.5}, "the relaxed defect, in r²SCAN": {"nearest atoms' distances from it, Å (and those of their sites in the perfect crystal)": ["2 Si at 1.75 (1.44)", "1 Ti at 1.94 (1.77)"], "largest move of a host atom, Å": 0.36, "swelling of the crystal at a fixed number of sites, Å³, from the stress": 9.8, "Bader charge, e": -1.71, "host atoms' median Bader charges, e": {"Ti": 1.25, "Si": -0.62}}, "search": {"starts": 11, "of which ended in this form": 1, "next lowest ends, in r²SCAN": [{"eV higher, in the large cell": 0.05, "nearest atoms": {"Si": 2}, "shortest distance, Å": 1.68}, {"eV higher, in the large cell": 0.1, "nearest atoms": {"Si": 2, "Ti": 2}, "shortest distance, Å": 1.76}, {"eV higher, in the small cell": 0.18, "nearest atoms": {"Si": 1, "Ti": 2}, "shortest distance, Å": 1.64}]}}, {"defect": "O bound to a vacancy on the Ti site", "the added resistivity in the dilute limit, in µΩ·cm per at.%, as a mean over directions": {"r²SCAN": 27.1, "PBEsol": 27.0, "RPBE": 26.8, "LAK": 27.1}, "the methods' range, as % of their mean": 1, "that resistivity along each axis, in r²SCAN": {"a": 27.4, "b": 29.6, "c": 24.4}, "that resistivity from the small cell, in r²SCAN": {"relaxed": 27.0, "with the host's atoms left on their sites": 24.2}, "the relaxed defect, in r²SCAN": {"nearest atoms' distances from it, Å (and those of their sites in the perfect crystal)": ["2 Si at 1.72 (1.55)"], "largest move of a host atom, Å": 0.19, "distance from the site's middle, Å": 1.46, "swelling of the crystal at a fixed number of sites, Å³, from the stress": 2.0, "Bader charge, e": -1.68, "host atoms' median Bader charges, e": {"Ti": 1.25, "Si": -0.62}}, "search": {"starts": 7, "of which ended in this form": 3, "next lowest ends, in r²SCAN": [{"eV higher, in the small cell": 0.48, "nearest atoms": {"Si": 3}, "shortest distance, Å": 1.78}, {"eV higher, in the small cell": 0.77, "nearest atoms": {"Si": 2, "Ti": 1}, "shortest distance, Å": 1.75}, {"eV higher, in the small cell": 2.04, "nearest atoms": {"Si": 2}, "shortest distance, Å": 1.75}]}}, {"defect": "O bound to a vacancy on the Si site", "the added resistivity in the dilute limit, in µΩ·cm per at.%, as a mean over directions": {"r²SCAN": 31.3, "PBEsol": 30.6, "RPBE": 30.7, "LAK": 31.2}, "the methods' range, as % of their mean": 2, "that resistivity along each axis, in r²SCAN": {"a": 27.4, "b": 31.1, "c": 35.2}, "that resistivity from the small cell, in r²SCAN": {"relaxed": 31.2, "with the host's atoms left on their sites": 30.4}, "the relaxed defect, in r²SCAN": {"nearest atoms' distances from it, Å (and those of their sites in the perfect crystal)": ["1 Si at 1.74 (1.55)", "1 Ti at 1.90 (1.85)"], "largest move of a host atom, Å": 0.23, "distance from the site's middle, Å": 1.3, "swelling of the crystal at a fixed number of sites, Å³, from the stress": 3.5, "Bader charge, e": -1.5, "host atoms' median Bader charges, e": {"Ti": 1.25, "Si": -0.63}}, "search": {"starts": 7, "of which ended in this form": 3, "next lowest ends, in r²SCAN": [{"eV higher, in the small cell": 0.37, "nearest atoms": {"Si": 1, "Ti": 1}, "shortest distance, Å": 1.8}, {"eV higher, in the small cell": 0.63, "nearest atoms": {"Si": 1, "Ti": 2}, "shortest distance, Å": 1.85}]}}], "where it sits": {"about": "Each place's energy over the lowest one's, in eV, with any host atom that it replaces returned to the crystal. Vibrations are left out, and this doesn't say how much dissolves. The energies depend on the host's chemical potentials, and are given at the two outer bounds, where one of its own point defects costs nothing. A compound that forms a second phase first can stop an eV or more short of either. A functional is left out if those defects lack it, or if in it they would form by themselves. A place that is lowest at both bounds is lowest at any composition, and otherwise these don't settle it.", "at the bound that is rich in Ti": {"between the sites": {"r²SCAN": 0.31, "PBEsol": 0.14, "RPBE": 0.36}, "bound to a vacancy on the Ti site": {"r²SCAN": 2.88, "PBEsol": 2.84, "RPBE": 2.69}, "bound to a vacancy on the Si site": {"r²SCAN": 0.0, "PBEsol": 0.0, "RPBE": 0.0}}, "at the bound that is rich in Si": {"between the sites": {"r²SCAN": 1.08, "PBEsol": 0.83, "RPBE": 1.03}, "bound to a vacancy on the Ti site": {"r²SCAN": 0.0, "PBEsol": 0.0, "RPBE": 0.0}, "bound to a vacancy on the Si site": {"r²SCAN": 2.6, "PBEsol": 2.45, "RPBE": 2.36}}, "halfway between those": {"between the sites": {"r²SCAN": 0.0, "PBEsol": 0.0, "RPBE": 0.0}, "bound to a vacancy on the Ti site": {"r²SCAN": 0.75, "PBEsol": 0.94, "RPBE": 0.65}, "bound to a vacancy on the Si site": {"r²SCAN": 0.61, "PBEsol": 0.74, "RPBE": 0.49}}}, "series": ["The resistivity of O between the sites in conductors for wiring", "The resistivity of foreign atoms between the sites of TiSi2", "The resistivity of O in place of an atom in conductors for wiring", "The resistivity of foreign atoms on the Ti site of TiSi2", "The resistivity of foreign atoms on the Si site of TiSi2"], "structures, in r²SCAN": {"crystal": {"primitive vectors, Å": [[2.3894, 4.1146, 0.0], [-2.3894, 4.1146, 0.0], [2.3894, 0.0, 4.2614]], "atoms, Å": ["Ti 1.1947 6.172 2.1307", "Ti 0 4.1146 0", "Si 1.1947 0.7206 2.1307", "Si 1.1947 3.394 2.1307", "Si 0 1.3367 0", "Si 0 6.8926 0"], "supercell, in primitive vectors": [[2, 0, 2], [-4, 2, 2], [2, -4, -2]]}, "O between the sites": {"place in the crystal, Å": [0.0, 4.115, 1.77], "nearest atoms, from there": ["O 0 0 0", "Si -1.334 0.989 0.559", "Si 1.334 -0.989 0.559", "Ti 0 0 -1.938", "Ti 1.16 2.01 0.368", "Ti -1.16 -2.01 0.368", "Si -0.022 -1.355 2.595", "Si 0.022 1.355 2.595", "Si 2.402 -1.331 -1.772", "Si -2.402 1.331 -1.772", "Si 2.405 1.319 -1.79", "Si -2.405 -1.319 -1.79", "Si 0.01 -2.809 -1.787", "Si -0.01 2.809 -1.787", "Ti 2.402 0.003 2.549", "Ti -2.402 -0.003 2.549", "Si 3.565 0.691 0.364", "Si -3.565 -0.691 0.364", "Si -1.196 3.435 0.341", "Si 1.196 -3.435 0.341", "Ti 3.611 -2.085 0.358", "Ti -3.611 2.085 0.358", "Si -1.224 -0.747 -3.972", "Si 1.224 0.747 -3.972", "Si 2.388 2.783 2.487", "Si -2.388 -2.783 2.487"]}, "O bound to a vacancy on the Ti site": {"place in the crystal, Å": [1.195, 6.172, 2.131], "nearest atoms, from there": ["O 0 0 1.461", "Si 1.111 -0.633 -2.01", "Si -1.111 0.633 -2.01", "Si 1.272 0.865 2.229", "Si -1.272 -0.865 2.229", "Si 2.419 -1.387 -0.01", "Si -2.419 1.387 -0.01", "Si 2.449 1.366 -0.063", "Si -2.449 -1.366 -0.063", "Si -0.017 2.843 -0.029", "Si 0.017 -2.843 -0.029", "Ti 1.181 -2.044 2.143", "Ti -1.181 2.044 2.143", "Ti 1.199 2.091 -2.146", "Ti -1.199 -2.091 -2.146", "Si 1.186 3.382 2.11", "Si -1.186 -3.382 2.11", "Si -1.211 3.377 -2.137", "Si 1.211 -3.377 -2.137", "Si -3.561 0.707 2.128", "Si 3.561 -0.707 2.128", "Si -3.601 -0.702 -2.145", "Si 3.601 0.702 -2.145", "Si 0.02 -1.318 -4.239", "Si -0.02 1.318 -4.239", "Si 0.007 -1.345 4.311", "Si -0.007 1.345 4.311"]}, "O bound to a vacancy on the Si site": {"place in the crystal, Å": [1.195, 0.721, 2.131], "nearest atoms, from there": ["O -1.122 -0.59 0.287", "Ti 1.179 -0.703 -2.152", "Ti -1.19 -0.706 2.181", "Si 1.245 0.635 2.182", "Si 0.02 2.619 -0.007", "Ti -2.317 1.228 -0.01", "Si -1.227 0.624 -2.272", "Ti -0.028 -2.674 -0.004", "Si 2.33 -1.361 0.008", "Ti 2.42 1.353 0.005", "Si -2.464 -1.611 -0.138", "Si 1.169 2.007 -2.111", "Si 1.204 -2.036 2.147", "Si -1.188 2.091 2.138", "Si -1.176 -2.024 -2.219", "Ti -1.193 3.38 -2.127", "Ti 1.198 3.388 2.126", "Si 3.589 0.617 -2.132", "Si -3.593 0.613 2.139", "Si 1.184 -3.489 -2.117", "Ti 3.598 -0.717 2.142", "Ti -3.599 -0.724 -2.182", "Si -1.193 -3.507 2.134", "Ti -0.004 1.339 4.278", "Ti 0.01 1.356 -4.305", "Si 0.011 -1.42 -4.31", "Si 0.018 -1.453 4.305"]}}, "run_times": ["r²SCAN relaxation of the perfect crystal in our DFT code (6 atoms): 26 s on 8 vCPUs (AMD EPYC).", "r²SCAN relaxations from several starts, without symmetry, in our DFT code, 3 runs (96 to 97 atoms): 1,319 to 2,213 s each on 16 vCPUs (AMD EPYC).", "r²SCAN relaxation in our DFT code, 5 runs (192 to 193 atoms): 248 to 486 s each on 16 vCPUs (AMD EPYC).", "r²SCAN search for lower electronic states in our DFT code, 3 runs (96 to 97 atoms): 298 to 354 s each on 16 vCPUs (AMD EPYC).", "PBEsol stresses of the perfect crystal, for its volume, in our DFT code (6 atoms): 46 s on 8 vCPUs (AMD EPYC).", "PBEsol search for lower electronic states in our DFT code, 3 runs (96 to 97 atoms): 151 to 232 s each on 16 vCPUs (AMD EPYC).", "RPBE stresses of the perfect crystal, for its volume, in our DFT code (6 atoms): 32 s on 8 vCPUs (AMD EPYC).", "RPBE search for lower electronic states in our DFT code, 3 runs (96 to 97 atoms): 170 to 206 s each on 16 vCPUs (AMD EPYC).", "r²SCAN residual resistivity in our DFT code, 8 runs (96 to 193 atoms): 111 to 384 s each on 16 vCPUs (AMD EPYC).", "PBEsol residual resistivity in our DFT code, 3 runs (192 to 193 atoms): 219 to 280 s each on 16 vCPUs (AMD EPYC).", "RPBE residual resistivity in our DFT code, 3 runs (192 to 193 atoms): 222 to 275 s each on 16 vCPUs (AMD EPYC).", "LAK stresses of the perfect crystal, for its volume, in our DFT code (6 atoms): 49 s on 8 vCPUs (AMD EPYC).", "LAK residual resistivity in our DFT code, 3 runs (192 to 193 atoms): 306 to 439 s each on 16 vCPUs (AMD EPYC).", "r²SCAN single point on the perfect supercell in our DFT code, 2 runs (96 to 192 atoms): 23 to 41 s each on 16 vCPUs (AMD EPYC).", "PBEsol single point on the perfect supercell in our DFT code (192 atoms): 27 s on 16 vCPUs (AMD EPYC).", "RPBE single point on the perfect supercell in our DFT code (192 atoms): 26 s on 16 vCPUs (AMD EPYC).", "r²SCAN stresses of the perfect crystal, for its volume, in our DFT code (6 atoms): 47 s on 8 vCPUs (AMD EPYC)."]}